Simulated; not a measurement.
{"material": "AuSn on AlP(001)", "family": "metallic compounds on III–V and II–VI semiconductors", "design": {"semiconductor": "AlP", "face": "(001)", "contact": "AuSn"}, "name": "AuSn on AlP(001)", "semiconductor": "AlP", "semiconductor_face": "(001)", "contact": "AuSn", "contact_structure": "relaxed from COD 1510301", "contact_space_group": "P6_3/mmc", "spin": "none, so any magnetic order is left out", "terminating_element": null, "segregated_element": null, "method": "Periodic cells of alternating semiconductor and contact, each with two interfaces and its own orientation of the contact, which takes the strain. The learned potential PET-MAD chose each cell's endings and arrangement. Our DFT code then relaxed all but the semiconductor's middle in r²SCAN (PAW, 480 eV). A barrier joins r²SCAN's Fermi level to the bulk's HSE06 band edges through the electrostatic potential in that middle, with spin–orbit coupling in the valence edge. It and the interface energy are means of the cell's two interfaces. The interface energy is against the bulk semiconductor and the strained contact, whose strain energy is the learned potential's, at the chemical potentials given, which are in the middle of any range that is left free, and against the pure element for any added atoms. That with no reservoir has each cell at the potentials that favour it least, of those that the two crystals allow. A relaxation has settled once its forces are under 0.12 eV/Å and the next step promises under 0.03 eV, or once they are under 0.35 eV/Å and two steps have gained under 0.03 eV.", "check_against_measurements": {"summary": "This method failed its comparison with measurements on such contacts. Against 47 published barriers of cleanly laid contacts on III–V crystals, nearly all pure metals and two on an antimony-covered face, it was 0.30 eV off (root mean square), and 0.19 eV too low on average. The difference between two contacts on one crystal was 0.22 eV off, which is worse than the 0.17 eV of predicting none, though the difference between two semiconductors under one metal did beat that. These compounds, the ordered alloys and interface energies are unchecked. So these values are this method's, and aren't known to be a real contact's.", "properties": {}}, "notes": ["every interface is clean and at 0 K; the search lets the outer 3 to 4 Å of each crystal mix, which for a reactive metal can take up most or all of the contact, as that may be only 11 Å thick", "the search is short and can miss the lowest arrangement, and the barriers have no image lowering or band bending", "the k-mesh is shifted to leave out the zone's centre, so states at a band's very edge aren't sampled; a negative barrier means that the Fermi level lies in the band, and its size is rough", "VASP supplied the band edges' small steps from the k-mesh to the true extrema, and the spin–orbit shift"], "caution": "Some of these results are doubtful; see the notes after them.", "electron_barrier_eV": 0.75, "hole_barrier_eV": 1.5, "hse06_band_gap_eV": 2.26, "interface_energy_J_per_m2": 0.8, "interface_energy_with_no_reservoir_J_per_m2": 1.0, "values_are": "means over the cells", "cells_without_a_result": 0, "barrier_standard_error_eV": 0.07, "barrier_standard_error_is": "from these cells' scatter", "chemical_potentials_against_the_elements_eV": {"Al": -0.75, "P": -0.75, "Au": -0.19, "Sn": -0.19}, "cells": [{"contact_face": "(0001)", "contact_strains_percent": [2.6, 1.5], "area_angstrom2": 119.8, "formula": "Al68Au36P72Sn40", "electron_barrier_eV": 0.55, "hole_barrier_eV": 1.71, "interface_energy_J_per_m2": 0.68, "rough_electron_barriers_at_the_semiconductors_upper_and_lower_faces_from_the_field_in_its_middle_eV": [0.68, 0.41], "k_mesh": [4, 2, 1], "largest_force_eV_per_angstrom": 0.055, "relaxation_settled": true, "thickest_mixed_layer_angstrom": 0.0, "contact_atoms": 76, "contact_atoms_over_3.6_angstrom_from_the_semiconductors": 58, "structure_from_the_learned_potential": {"lattice_angstrom": [[-7.738, 0.0, 0.0], [-3.869, -15.477, 0.0], [-2.968, -2.134, 39.628]], "species": ["Sn", "Sn", "Sn", "Sn", "Sn", "Sn", "Sn", "Au", "Au", "Au", "Au", "Au", "Au", "Au", "Sn", "Sn", "Sn", "Sn", "Sn", "Sn", "Sn", "Sn", "P", "P", "P", "P", "P", "P", "P", "P", "Al", "Al", "Al", "Al", "Al", "Al", "Al", "Al", "P", "P", "P", "P", "P", "P", "P", "P", "Al", "Al", "Al", "Al", "Al", "Al", "Al", "Al", "P", "P", "P", "P", "P", "P", "P", "P", "Al", "Al", "Al", "Al", "Al", "Al", "Al", "Al", "P", "P", "P", "P", "P", "P", "P", "P", "Al", "Al", "Al", "Al", "Al", "Al", "Al", "Al", "P", "P", "P", "P", "P", "P", "P", "P", "Al", "Al", "Al", "Al", "Al", "Al", "Al", "Al", "P", "P", "P", "P", "P", "P", "P", "P", "Al", "Al", "Al", "Al", "Al", "Al", "Al", "Al", "P", "P", "P", "P", "P", "P", "P", "P", "Al", "Al", "Al", "Al", "Al", "Al", "Al", "Al", "P", "P", "P", "P", "P", "P", "P", "P", "Al", "Al", "Al", "Al", "Al", "Al", "Al", "Al", "P", "P", "P", "P", "P", "P", "P", "P", "Al", "Al", "Al", "Al", "Sn", "Sn", "Sn", "Sn", "Au", "Au", "Au", "Au", "Au", "Au", "Au", "Au", "Sn", "Sn", "Sn", "Sn", "Sn", "Sn", "Sn", "Au", "Au", "Au", "Au", "Au", "Au", "Au", "Sn", "Sn", "Sn", "Sn", "Sn", "Sn", "Sn", "Au", "Au", "Au", "Au", "Au", "Au", "Au", "Sn", "Sn", "Sn", "Sn", "Sn", "Sn", "Sn", "Au", "Au", "Au", "Au", "Au", "Au", "Au"], "cartesian_positions_angstrom": [[-5.548, -1.229, -18.142], [-5.549, -10.375, -18.163], [-5.558, -5.811, -18.022], [-9.336, -12.265, -17.988], [-9.316, -7.982, -17.841], [-5.461, -14.804, -17.977], [-1.583, -3.652, -17.812], [-3.814, -9.004, -16.397], [-7.64, -13.929, -16.412], [-3.813, -2.591, -16.376], [-3.776, -13.108, -16.426], [-7.781, -10.209, -16.456], [-7.777, -1.388, -16.432], [-7.839, -5.801, -16.32], [-2.327, -5.803, -14.766], [-5.517, -5.805, -14.755], [-5.818, -1.957, -14.698], [-1.916, -1.938, -14.63], [-9.662, -9.667, -14.645], [-5.815, -9.645, -14.713], [-5.717, -13.531, -14.63], [-9.599, -13.542, -14.635], [-1.934, -3.904, -13.005], [-1.934, -7.705, -13.012], [-5.816, -3.896, -13.015], [-5.818, -7.713, -13.019], [-9.675, -11.607, -12.963], [-5.797, -11.57, -12.991], [-5.797, -0.027, -12.988], [-1.936, 0.008, -12.96], [-7.744, -7.697, -11.641], [-7.743, -3.911, -11.637], [-3.873, -3.844, -11.642], [-7.73, -0.028, -11.606], [-3.873, -7.76, -11.646], [-7.73, -11.574, -11.61], [-3.875, -11.616, -11.602], [-7.744, -15.461, -11.599], [-7.735, -9.638, -10.278], [-7.736, -1.966, -10.278], [-3.872, -5.803, -10.301], [-3.868, -13.559, -10.269], [-3.869, -9.675, -10.266], [-7.738, -13.519, -10.268], [-7.737, -5.804, -10.25], [-3.869, -1.926, -10.265], [-5.805, -9.667, -8.884], [-9.669, -9.664, -8.886], [-5.791, -5.804, -8.888], [-5.805, -1.938, -8.883], [-1.948, -5.804, -8.891], [-1.93, -1.94, -8.885], [-5.802, -13.543, -8.878], [-9.672, -13.536, -8.878], [-5.804, -11.606, -7.53], [-9.672, -11.601, -7.529], [-5.804, 0.0, -7.531], [-1.934, -0.004, -7.529], [-5.8, -7.736, -7.526], [-1.937, -7.735, -7.527], [-5.8, -3.872, -7.528], [-1.938, -3.873, -7.529], [-7.739, -15.478, -6.15], [-7.738, -11.607, -6.149], [-7.738, -7.736, -6.151], [-3.868, -15.476, -6.149], [-3.869, -11.606, -6.15], [-3.869, -7.738, -6.147], [-3.869, -3.869, -6.148], [-7.738, -3.87, -6.152], [-7.738, -13.542, -4.788], [-7.738, -9.673, -4.788], [-7.738, -5.804, -4.788], [-3.869, -13.542, -4.788], [-3.869, -9.673, -4.788], [-3.869, -5.804, -4.788], [-3.869, -1.935, -4.788], [-7.738, -1.935, -4.788], [-1.935, -1.935, -3.42], [-5.804, -13.542, -3.42], [-5.804, -9.673, -3.42], [-5.804, -1.935, -3.42], [-9.673, -13.542, -3.42], [-9.673, -9.673, -3.42], [-1.935, -5.804, -3.42], [-5.804, -5.804, -3.42], [-1.935, 0.0, -2.052], [-5.804, -11.608, -2.052], [-5.804, -7.738, -2.052], [-5.804, 0.0, -2.052], [-9.673, -11.608, -2.052], [-1.935, -7.738, -2.052], [-1.935, -3.869, -2.052], [-5.804, -3.869, -2.052], [-7.738, -3.869, -0.684], [-3.869, -15.477, -0.684], [-3.869, -11.608, -0.684], [-3.869, -3.869, -0.684], [-7.738, -15.477, -0.684], [-7.738, -11.608, -0.684], [-7.738, -7.738, -0.684], [-3.869, -7.738, -0.684], [-7.738, -1.935, 0.684], [-3.869, -13.542, 0.684], [-3.869, -9.673, 0.684], [-3.869, -1.935, 0.684], [-7.738, -13.542, 0.684], [-7.738, -9.673, 0.684], [-7.738, -5.804, 0.684], [-3.869, -5.804, 0.684], [-5.804, -5.804, 2.052], [-5.804, -1.935, 2.052], [-9.673, -13.542, 2.052], [-1.935, -5.804, 2.052], [-1.935, -1.935, 2.052], [-5.804, -13.542, 2.052], [-5.804, -9.673, 2.052], [-9.673, -9.673, 2.052], [-5.804, -3.869, 3.42], [-9.673, -15.477, 3.42], [-9.673, -11.608, 3.42], [-1.935, -3.869, 3.42], [-5.804, -15.477, 3.42], [-5.804, -11.608, 3.42], [-5.804, -7.738, 3.42], [-1.935, -7.738, 3.42], [-3.869, -7.738, 4.788], [-3.869, -3.869, 4.788], [-7.738, -15.477, 4.788], [-7.738, -7.738, 4.788], [-7.738, -3.869, 4.788], [-3.869, -15.477, 4.788], [-3.869, -11.608, 4.788], [-7.738, -11.608, 4.788], [-3.863, -5.8, 6.19], [-3.856, -1.934, 6.163], [-7.735, -13.541, 6.151], [-7.756, -5.798, 6.181], [-7.74, -1.939, 6.159], [-3.866, -13.544, 6.147], [-3.863, -9.677, 6.184], [-7.753, -9.678, 6.172], [-5.799, -1.903, 7.504], [-9.67, -13.531, 7.499], [-5.817, -5.778, 7.53], [-1.924, -1.944, 7.536], [-5.798, -13.591, 7.499], [-9.668, -9.696, 7.562], [-5.817, -9.703, 7.52], [-1.933, -5.77, 7.578], [-9.65, -15.439, 8.87], [-5.815, -7.747, 8.851], [-5.79, -3.827, 8.882], [-1.916, -7.741, 8.918], [-9.735, -11.639, 8.945], [-5.798, -11.663, 8.858], [-1.886, -0.025, 8.91], [-1.994, -3.838, 8.989], [-3.849, -0.047, 10.237], [-11.552, -15.331, 10.289], [-3.94, -11.758, 10.315], [-3.938, -3.719, 10.369], [-7.704, -3.623, 10.606], [-7.721, -11.885, 10.557], [-7.697, -7.764, 10.61], [-3.897, -7.763, 10.564], [-3.858, -13.555, 12.005], [-4.202, -1.809, 11.94], [-7.211, -1.44, 12.146], [-4.382, -9.991, 12.019], [-4.366, -5.544, 12.024], [-7.294, -14.021, 12.158], [-7.306, -5.691, 12.264], [-7.325, -9.861, 12.251], [-9.63, -14.79, 13.603], [-5.77, -3.645, 13.667], [-1.919, -1.235, 13.526], [-9.773, -10.114, 13.606], [-5.755, -12.057, 13.607], [-2.029, -5.688, 13.623], [-5.875, -7.85, 13.723], [-10.912, -12.455, 14.708], [-7.193, -10.095, 15.055], [-3.279, -7.908, 14.773], [-7.094, -1.431, 14.963], [-7.026, -14.567, 14.865], [-7.213, -5.726, 15.076], [-3.204, -3.411, 14.758], [-4.573, -10.155, 16.313], [-8.549, -7.933, 16.32], [-4.588, -5.703, 16.344], [-4.541, -14.601, 16.252], [-8.466, -12.368, 16.241], [-8.515, -3.525, 16.316], [-4.544, -1.286, 16.327], [-11.026, -12.374, 17.559], [-7.172, -10.134, 17.806], [-3.367, -7.932, 17.657], [-7.162, -1.32, 17.711], [-7.149, -14.529, 17.648], [-7.172, -5.752, 17.829], [-3.309, -3.504, 17.634], [-9.735, -10.128, 19.033], [-5.891, -7.942, 19.152], [-1.997, -5.756, 19.074], [-9.725, -14.549, 18.976], [-5.879, -12.358, 19.008], [-5.886, -3.518, 19.055], [-1.998, -1.306, 18.993], [-11.116, -12.223, 20.345], [-7.184, -10.157, 20.623], [-3.351, -7.946, 20.439], [-7.166, -1.17, 20.495], [-7.172, -14.698, 20.461], [-7.182, -5.726, 20.648], [-3.378, -3.669, 20.4]]}, "structure_relaxed_in_r2scan": {"lattice_angstrom": [[-7.738, 0.0, 0.0], [-3.869, -15.477, 0.0], [-3.032, -2.128, 39.62]], "species": ["Sn", "Sn", "Sn", "Sn", "Sn", "Sn", "Sn", "Au", "Au", "Au", "Au", "Au", "Au", "Au", "Sn", "Sn", "Sn", "Sn", "Sn", "Sn", "Sn", "Sn", "P", "P", "P", "P", "P", "P", "P", "P", "Al", "Al", "Al", "Al", "Al", "Al", "Al", "Al", "P", "P", "P", "P", "P", "P", "P", "P", "Al", "Al", "Al", "Al", "Al", "Al", "Al", "Al", "P", "P", "P", "P", "P", "P", "P", "P", "Al", "Al", "Al", "Al", "Al", "Al", "Al", "Al", "P", "P", "P", "P", "P", "P", "P", "P", "Al", "Al", "Al", "Al", "Al", "Al", "Al", "Al", "P", "P", "P", "P", "P", "P", "P", "P", "Al", "Al", "Al", "Al", "Al", "Al", "Al", "Al", "P", "P", "P", "P", "P", "P", "P", "P", "Al", "Al", "Al", "Al", "Al", "Al", "Al", "Al", "P", "P", "P", "P", "P", "P", "P", "P", "Al", "Al", "Al", "Al", "Al", "Al", "Al", "Al", "P", "P", "P", "P", "P", "P", "P", "P", "Al", "Al", "Al", "Al", "Al", "Al", "Al", "Al", "P", "P", "P", "P", "P", "P", "P", "P", "Al", "Al", "Al", "Al", "Sn", "Sn", "Sn", "Sn", "Au", "Au", "Au", "Au", "Au", "Au", "Au", "Au", "Sn", "Sn", "Sn", "Sn", "Sn", "Sn", "Sn", "Au", "Au", "Au", "Au", "Au", "Au", "Au", "Sn", "Sn", "Sn", "Sn", "Sn", "Sn", "Sn", "Au", "Au", "Au", "Au", "Au", "Au", "Au", "Sn", "Sn", "Sn", "Sn", "Sn", "Sn", "Sn", "Au", "Au", "Au", "Au", "Au", "Au", "Au"], "cartesian_positions_angstrom": [[-5.532, -1.19, -18.129], [-5.551, -10.389, -18.168], [-5.523, -5.8, -18.051], [-9.336, -12.24, -17.976], [-9.3, -7.98, -17.854], [-5.459, -14.82, -17.971], [-1.577, -3.658, -17.827], [-3.784, -8.955, -16.388], [-7.625, -13.973, -16.42], [-3.789, -2.641, -16.38], [-3.753, -13.063, -16.422], [-7.731, -10.272, -16.434], [-7.732, -1.311, -16.407], [-7.812, -5.784, -16.33], [-2.304, -5.798, -14.784], [-5.519, -5.809, -14.765], [-5.779, -1.957, -14.706], [-1.897, -1.931, -14.654], [-9.631, -9.674, -14.665], [-5.774, -9.65, -14.718], [-5.705, -13.528, -14.659], [-9.581, -13.554, -14.657], [-1.947, -3.901, -13.017], [-1.946, -7.706, -13.025], [-5.836, -3.9, -13.026], [-5.836, -7.716, -13.024], [-9.688, -11.614, -12.979], [-5.808, -11.572, -12.996], [-5.807, -0.033, -12.991], [-1.949, 0.013, -12.974], [-7.76, -7.703, -11.658], [-7.759, -3.908, -11.656], [-3.886, -3.845, -11.669], [-7.744, -0.035, -11.63], [-3.885, -7.764, -11.671], [-7.743, -11.572, -11.633], [-3.883, -11.622, -11.625], [-7.751, -15.459, -11.621], [-7.745, -9.64, -10.276], [-7.744, -1.969, -10.274], [-3.879, -5.804, -10.307], [-3.874, -13.563, -10.272], [-3.877, -9.678, -10.271], [-7.744, -13.518, -10.27], [-7.745, -5.806, -10.254], [-3.877, -1.929, -10.271], [-5.811, -9.668, -8.9], [-9.678, -9.666, -8.901], [-5.797, -5.805, -8.906], [-5.81, -1.939, -8.899], [-1.956, -5.805, -8.908], [-1.939, -1.943, -8.901], [-5.808, -13.545, -8.896], [-9.678, -13.537, -8.895], [-5.807, -11.606, -7.532], [-9.677, -11.602, -7.53], [-5.807, 0.0, -7.533], [-1.938, -0.005, -7.532], [-5.804, -7.736, -7.53], [-1.942, -7.735, -7.53], [-5.804, -3.873, -7.53], [-1.941, -3.874, -7.531], [-7.741, -15.478, -6.159], [-7.74, -11.608, -6.158], [-7.741, -7.737, -6.16], [-3.871, -15.477, -6.158], [-3.872, -11.606, -6.158], [-3.872, -7.738, -6.156], [-3.872, -3.869, -6.157], [-7.741, -3.871, -6.161], [-7.738, -13.542, -4.788], [-7.738, -9.673, -4.788], [-7.738, -5.804, -4.788], [-3.869, -13.542, -4.788], [-3.869, -9.673, -4.788], [-3.869, -5.804, -4.788], [-3.869, -1.935, -4.788], [-7.738, -1.935, -4.788], [-1.935, -1.935, -3.42], [-5.804, -13.542, -3.42], [-5.804, -9.673, -3.42], [-5.804, -1.935, -3.42], [-9.673, -13.542, -3.42], [-9.673, -9.673, -3.42], [-1.935, -5.804, -3.42], [-5.804, -5.804, -3.42], [-1.935, 0.0, -2.052], [-5.804, -11.608, -2.052], [-5.804, -7.738, -2.052], [-5.804, 0.0, -2.052], [-9.673, -11.608, -2.052], [-1.935, -7.738, -2.052], [-1.935, -3.869, -2.052], [-5.804, -3.869, -2.052], [-7.738, -3.869, -0.684], [-3.869, -15.477, -0.684], [-3.869, -11.608, -0.684], [-3.869, -3.869, -0.684], [-7.738, -15.477, -0.684], [-7.738, -11.608, -0.684], [-7.738, -7.738, -0.684], [-3.869, -7.738, -0.684], [-7.738, -1.935, 0.684], [-3.869, -13.542, 0.684], [-3.869, -9.673, 0.684], [-3.869, -1.935, 0.684], [-7.738, -13.542, 0.684], [-7.738, -9.673, 0.684], [-7.738, -5.804, 0.684], [-3.869, -5.804, 0.684], [-5.804, -5.804, 2.052], [-5.804, -1.935, 2.052], [-9.673, -13.542, 2.052], [-1.935, -5.804, 2.052], [-1.935, -1.935, 2.052], [-5.804, -13.542, 2.052], [-5.804, -9.673, 2.052], [-9.673, -9.673, 2.052], [-5.804, -3.869, 3.42], [-9.673, -15.477, 3.42], [-9.673, -11.608, 3.42], [-1.935, -3.869, 3.42], [-5.804, -15.477, 3.42], [-5.804, -11.608, 3.42], [-5.804, -7.738, 3.42], [-1.935, -7.738, 3.42], [-3.869, -7.738, 4.788], [-3.869, -3.869, 4.788], [-7.738, -15.477, 4.788], [-7.738, -7.738, 4.788], [-7.738, -3.869, 4.788], [-3.869, -15.477, 4.788], [-3.869, -11.608, 4.788], [-7.738, -11.608, 4.788], [-3.859, -5.799, 6.177], [-3.851, -1.93, 6.158], [-7.727, -13.541, 6.145], [-7.746, -5.796, 6.172], [-7.735, -1.938, 6.156], [-3.857, -13.545, 6.141], [-3.858, -9.677, 6.172], [-7.74, -9.677, 6.16], [-5.794, -1.904, 7.521], [-9.66, -13.537, 7.51], [-5.807, -5.776, 7.546], [-1.918, -1.934, 7.55], [-5.788, -13.586, 7.508], [-9.656, -9.688, 7.558], [-5.807, -9.693, 7.534], [-1.927, -5.767, 7.58], [-9.646, -15.444, 8.879], [-5.798, -7.742, 8.864], [-5.762, -3.827, 8.89], [-1.896, -7.737, 8.906], [-9.696, -11.632, 8.926], [-5.768, -11.657, 8.855], [-1.873, -0.009, 8.919], [-1.984, -3.834, 8.979], [-3.838, -0.038, 10.244], [-11.542, -15.33, 10.313], [-3.893, -11.751, 10.293], [-3.91, -3.73, 10.389], [-7.695, -3.626, 10.583], [-7.691, -11.858, 10.552], [-7.692, -7.752, 10.606], [-3.861, -7.783, 10.562], [-3.776, -13.508, 12.0], [-4.233, -1.804, 11.936], [-7.233, -1.463, 12.153], [-4.429, -10.003, 11.975], [-4.432, -5.582, 11.981], [-7.323, -13.991, 12.16], [-7.332, -5.676, 12.261], [-7.332, -9.841, 12.255], [-9.638, -14.834, 13.59], [-5.763, -3.624, 13.616], [-1.939, -1.259, 13.488], [-9.783, -10.111, 13.525], [-5.745, -12.047, 13.564], [-2.051, -5.695, 13.539], [-5.813, -7.832, 13.667], [-10.916, -12.457, 14.69], [-7.189, -10.087, 15.045], [-3.247, -7.926, 14.788], [-7.145, -1.441, 14.973], [-7.052, -14.588, 14.855], [-7.214, -5.759, 15.055], [-3.208, -3.449, 14.746], [-4.602, -10.149, 16.347], [-8.576, -7.936, 16.336], [-4.618, -5.711, 16.388], [-4.588, -14.603, 16.267], [-8.486, -12.364, 16.232], [-8.545, -3.547, 16.312], [-4.584, -1.32, 16.342], [-11.034, -12.402, 17.541], [-7.173, -10.12, 17.815], [-3.376, -7.946, 17.672], [-7.183, -1.334, 17.721], [-7.179, -14.551, 17.653], [-7.162, -5.777, 17.814], [-3.31, -3.518, 17.636], [-9.758, -10.15, 19.027], [-5.883, -7.94, 19.173], [-2.001, -5.744, 19.066], [-9.749, -14.548, 18.978], [-5.88, -12.367, 18.988], [-5.874, -3.514, 19.036], [-2.026, -1.311, 19.012], [-11.17, -12.208, 20.36], [-7.24, -10.176, 20.631], [-3.374, -7.937, 20.463], [-7.231, -1.119, 20.496], [-7.234, -14.709, 20.474], [-7.23, -5.671, 20.635], [-3.418, -3.689, 20.428]]}}, {"contact_face": "(0001)", "contact_strains_percent": [6.6, 2.6], "area_angstrom2": 89.8, "formula": "Al54Au27P54Sn29", "electron_barrier_eV": 0.89, "hole_barrier_eV": 1.37, "interface_energy_J_per_m2": 0.69, "k_mesh": [4, 2, 1], "largest_force_eV_per_angstrom": 0.054, "relaxation_settled": true, "thickest_mixed_layer_angstrom": 0.1, "contact_atoms": 56, "contact_atoms_over_3.6_angstrom_from_the_semiconductors": 37, "structure_from_the_learned_potential": {"lattice_angstrom": [[-7.738, 0.0, 0.0], [-3.869, -11.608, 0.0], [-0.623, -0.308, 40.32]], "species": ["Sn", "Sn", "Sn", "Sn", "Sn", "Sn", "Sn", "Sn", "Au", "Au", "Au", "Au", "Au", "Au", "Sn", "Al", "Al", "Al", "Al", "Al", "P", "P", "P", "P", "P", "P", "Al", "Al", "Al", "Al", "Al", "Al", "P", "P", "P", "P", "P", "P", "Al", "Al", "Al", "Al", "Al", "Al", "P", "P", "P", "P", "P", "P", "Al", "Al", "Al", "Al", "Al", "Al", "P", "P", "P", "P", "P", "P", "Al", "Al", "Al", "Al", "Al", "Al", "P", "P", "P", "P", "P", "P", "Al", "Al", "Al", "Al", "Al", "Al", "P", "P", "P", "P", "P", "P", "Al", "Al", "Al", "Al", "Al", "Al", "P", "P", "P", "P", "P", "P", "Al", "Al", "Al", "Al", "Al", "Al", "P", "P", "P", "P", "P", "P", "Al", "Al", "Al", "Al", "Al", "Al", "P", "P", "P", "P", "P", "P", "Al", "Au", "Sn", "Sn", "Sn", "Sn", "Au", "Au", "Au", "Au", "Sn", "Au", "Sn", "Sn", "Sn", "Sn", "Sn", "Au", "Au", "Au", "Au", "Au", "Sn", "Sn", "Sn", "Sn", "Sn", "Au", "Au", "Au", "Au", "Au", "Sn", "Sn", "Sn", "Sn", "Sn", "Au", "Au", "Au", "Au", "Au"], "cartesian_positions_angstrom": [[-5.832, -10.881, -16.322], [-9.812, -8.299, -16.183], [-2.131, -4.02, -16.062], [-5.67, -1.58, -15.977], [-6.062, -5.918, -15.76], [-8.218, -1.781, -14.283], [-4.534, -8.833, -14.247], [-8.207, -10.236, -14.252], [-6.288, -3.915, -13.443], [-1.582, -4.108, -13.396], [-5.752, -11.219, -13.376], [-9.682, -8.039, -13.337], [-5.804, -0.694, -13.235], [-5.835, -6.766, -13.057], [-3.911, -3.945, -12.071], [-7.811, -7.671, -11.729], [-3.776, -0.034, -11.694], [-7.739, 0.009, -11.705], [-3.754, -7.648, -11.635], [-7.813, -3.924, -11.467], [-3.853, -1.967, -10.327], [-7.723, -9.656, -10.351], [-3.85, -9.649, -10.326], [-7.76, -1.907, -10.256], [-3.872, -5.776, -10.226], [-7.753, -5.855, -10.17], [-5.8, -9.673, -8.946], [-9.646, -9.661, -8.94], [-5.788, -1.93, -8.924], [-1.952, -1.944, -8.887], [-5.799, -5.814, -8.848], [-1.953, -5.793, -8.829], [-9.663, -11.597, -7.56], [-5.81, -11.597, -7.55], [-5.797, -7.765, -7.527], [-5.802, -3.854, -7.53], [-9.679, -7.755, -7.521], [-1.942, -3.854, -7.496], [-7.737, -7.742, -6.154], [-7.733, -3.864, -6.146], [-3.87, -7.747, -6.147], [-3.879, -3.865, -6.141], [-3.869, 0.004, -6.162], [0.003, 0.001, -6.171], [-7.738, -5.804, -4.788], [-7.738, -1.935, -4.788], [-3.869, -5.804, -4.788], [-3.869, -1.935, -4.788], [-7.738, -9.673, -4.788], [-3.869, -9.673, -4.788], [-5.804, -9.673, -3.42], [-5.804, -5.804, -3.42], [-9.673, -9.673, -3.42], [-1.935, -5.804, -3.42], [-1.935, -1.935, -3.42], [-5.804, -1.935, -3.42], [-5.804, -7.738, -2.052], [-5.804, -3.869, -2.052], [-9.673, -7.738, -2.052], [-1.935, -3.869, -2.052], [-1.935, 0.0, -2.052], [-5.804, 0.0, -2.052], [-3.869, -11.608, -0.684], [-3.869, -7.738, -0.684], [-7.738, -11.608, -0.684], [-7.738, -7.738, -0.684], [-7.738, -3.869, -0.684], [-3.869, -3.869, -0.684], [-3.869, -9.673, 0.684], [-3.869, -5.804, 0.684], [-7.738, -9.673, 0.684], [-7.738, -5.804, 0.684], [-7.738, -1.935, 0.684], [-3.869, -1.935, 0.684], [-5.804, -1.935, 2.052], [-9.673, -9.673, 2.052], [-1.935, -1.935, 2.052], [-5.804, -9.673, 2.052], [-5.804, -5.804, 2.052], [-1.935, -5.804, 2.052], [-9.673, -11.608, 3.42], [-9.673, -7.738, 3.42], [-5.804, -11.608, 3.42], [-5.804, -7.738, 3.42], [-5.804, -3.869, 3.42], [-1.935, -3.869, 3.42], [-3.869, -3.869, 4.788], [-7.738, -11.608, 4.788], [-7.738, -3.869, 4.788], [-3.869, -11.608, 4.788], [-3.869, -7.738, 4.788], [-7.738, -7.738, 4.788], [-3.859, -1.932, 6.158], [-7.735, -9.669, 6.167], [-7.745, -1.931, 6.154], [-3.872, -9.668, 6.166], [-3.866, -5.81, 6.154], [-7.747, -5.814, 6.154], [-5.807, -5.828, 7.508], [-5.804, -1.928, 7.506], [-9.677, -5.8, 7.533], [-9.673, -9.662, 7.535], [-1.93, -1.935, 7.541], [-5.803, -9.672, 7.547], [-5.806, -3.888, 8.828], [-1.917, -3.877, 8.905], [-9.669, -11.603, 8.891], [-5.786, -11.602, 8.923], [-9.7, -7.729, 8.934], [-5.82, -7.736, 8.941], [-3.902, -3.877, 10.205], [-7.688, -3.85, 10.248], [-3.869, -0.029, 10.262], [-7.714, -0.035, 10.289], [-7.768, -7.696, 10.302], [-3.889, -7.739, 10.323], [-3.824, -1.983, 11.574], [-7.645, -1.955, 11.624], [-3.877, -5.774, 11.638], [-7.817, -9.664, 11.61], [-7.753, -5.756, 11.676], [-3.886, -9.699, 11.684], [-5.696, -1.959, 12.916], [-1.919, -2.413, 12.937], [-5.79, -5.677, 13.345], [-1.975, -5.212, 13.318], [-5.904, -9.82, 13.284], [-9.683, -9.645, 13.411], [-2.875, -0.338, 14.664], [-5.781, -0.334, 14.868], [-5.715, -3.463, 14.909], [-9.468, -7.409, 14.94], [-8.2, -1.9, 15.095], [-5.708, -7.792, 15.01], [-7.822, -8.99, 16.566], [-3.898, -6.452, 16.579], [-3.954, -1.878, 16.647], [-3.906, -11.001, 16.791], [-7.727, -4.387, 16.82], [-9.041, -11.188, 17.762], [-5.214, -8.728, 17.71], [-9.052, -6.649, 17.667], [-5.086, -4.22, 17.673], [-1.294, -1.914, 17.754], [-10.323, -8.836, 19.14], [-6.436, -6.552, 19.132], [-2.569, -4.177, 19.123], [-6.435, -1.845, 19.127], [-6.427, -11.167, 19.12], [-8.971, -11.15, 20.556], [-5.17, -8.917, 20.54], [-9.111, -6.466, 20.419], [-5.241, -4.174, 20.442], [-1.317, -1.846, 20.517], [-7.848, -8.735, 21.806], [-4.031, -6.464, 21.841], [-7.838, -4.206, 21.841], [-3.927, -1.93, 21.819], [-3.925, -11.172, 21.839], [-9.214, -11.04, 23.325], [-5.438, -8.56, 23.341], [-9.074, -6.425, 23.221], [-5.297, -4.213, 23.281], [-1.308, -2.018, 23.277]]}, "structure_relaxed_in_r2scan": {"lattice_angstrom": [[-7.738, 0.0, 0.0], [-3.869, -11.608, 0.0], [-0.707, -0.299, 40.362]], "species": ["Sn", "Sn", "Sn", "Sn", "Sn", "Sn", "Sn", "Sn", "Au", "Au", "Au", "Au", "Au", "Au", "Sn", "Al", "Al", "Al", "Al", "Al", "P", "P", "P", "P", "P", "P", "Al", "Al", "Al", "Al", "Al", "Al", "P", "P", "P", "P", "P", "P", "Al", "Al", "Al", "Al", "Al", "Al", "P", "P", "P", "P", "P", "P", "Al", "Al", "Al", "Al", "Al", "Al", "P", "P", "P", "P", "P", "P", "Al", "Al", "Al", "Al", "Al", "Al", "P", "P", "P", "P", "P", "P", "Al", "Al", "Al", "Al", "Al", "Al", "P", "P", "P", "P", "P", "P", "Al", "Al", "Al", "Al", "Al", "Al", "P", "P", "P", "P", "P", "P", "Al", "Al", "Al", "Al", "Al", "Al", "P", "P", "P", "P", "P", "P", "Al", "Al", "Al", "Al", "Al", "Al", "P", "P", "P", "P", "P", "P", "Al", "Au", "Sn", "Sn", "Sn", "Sn", "Au", "Au", "Au", "Au", "Sn", "Au", "Sn", "Sn", "Sn", "Sn", "Sn", "Au", "Au", "Au", "Au", "Au", "Sn", "Sn", "Sn", "Sn", "Sn", "Au", "Au", "Au", "Au", "Au", "Sn", "Sn", "Sn", "Sn", "Sn", "Au", "Au", "Au", "Au", "Au"], "cartesian_positions_angstrom": [[-5.802, -10.927, -16.34], [-9.803, -8.3, -16.222], [-2.085, -4.023, -16.082], [-5.608, -1.594, -15.965], [-6.045, -5.914, -15.798], [-8.16, -1.785, -14.331], [-4.477, -8.893, -14.294], [-8.165, -10.242, -14.32], [-6.29, -4.013, -13.416], [-1.622, -4.007, -13.398], [-5.742, -11.262, -13.376], [-9.651, -8.081, -13.308], [-5.81, -0.624, -13.204], [-5.874, -6.873, -13.132], [-3.917, -3.929, -12.053], [-7.794, -7.684, -11.69], [-3.754, 0.013, -11.683], [-7.764, 0.015, -11.67], [-3.795, -7.668, -11.664], [-7.839, -3.908, -11.477], [-3.865, -1.94, -10.34], [-7.733, -9.648, -10.318], [-3.863, -9.641, -10.316], [-7.761, -1.904, -10.247], [-3.881, -5.792, -10.247], [-7.765, -5.842, -10.175], [-5.804, -9.667, -8.938], [-9.664, -9.657, -8.937], [-5.792, -1.922, -8.931], [-1.962, -1.936, -8.899], [-5.805, -5.814, -8.867], [-1.965, -5.794, -8.845], [-9.668, -11.596, -7.554], [-5.812, -11.597, -7.546], [-5.801, -7.757, -7.522], [-5.802, -3.852, -7.538], [-9.683, -7.75, -7.52], [-1.95, -3.852, -7.506], [-7.74, -7.741, -6.159], [-7.736, -3.864, -6.16], [-3.873, -7.745, -6.152], [-3.883, -3.865, -6.149], [-3.872, 0.004, -6.167], [-0.0, -0.0, -6.174], [-7.738, -5.804, -4.788], [-7.738, -1.935, -4.788], [-3.869, -5.804, -4.788], [-3.869, -1.935, -4.788], [-7.738, -9.673, -4.788], [-3.869, -9.673, -4.788], [-5.804, -9.673, -3.42], [-5.804, -5.804, -3.42], [-9.673, -9.673, -3.42], [-1.935, -5.804, -3.42], [-1.935, -1.935, -3.42], [-5.804, -1.935, -3.42], [-5.804, -7.738, -2.052], [-5.804, -3.869, -2.052], [-9.673, -7.738, -2.052], [-1.935, -3.869, -2.052], [-1.935, 0.0, -2.052], [-5.804, 0.0, -2.052], [-3.869, -11.608, -0.684], [-3.869, -7.738, -0.684], [-7.738, -11.608, -0.684], [-7.738, -7.738, -0.684], [-7.738, -3.869, -0.684], [-3.869, -3.869, -0.684], [-3.869, -9.673, 0.684], [-3.869, -5.804, 0.684], [-7.738, -9.673, 0.684], [-7.738, -5.804, 0.684], [-7.738, -1.935, 0.684], [-3.869, -1.935, 0.684], [-5.804, -1.935, 2.052], [-9.673, -9.673, 2.052], [-1.935, -1.935, 2.052], [-5.804, -9.673, 2.052], [-5.804, -5.804, 2.052], [-1.935, -5.804, 2.052], [-9.673, -11.608, 3.42], [-9.673, -7.738, 3.42], [-5.804, -11.608, 3.42], [-5.804, -7.738, 3.42], [-5.804, -3.869, 3.42], [-1.935, -3.869, 3.42], [-3.869, -3.869, 4.788], [-7.738, -11.608, 4.788], [-7.738, -3.869, 4.788], [-3.869, -11.608, 4.788], [-3.869, -7.738, 4.788], [-7.738, -7.738, 4.788], [-3.858, -1.932, 6.165], [-7.73, -9.67, 6.17], [-7.741, -1.932, 6.157], [-3.868, -9.669, 6.167], [-3.862, -5.809, 6.156], [-7.744, -5.814, 6.158], [-5.802, -5.831, 7.514], [-5.803, -1.929, 7.521], [-9.673, -5.8, 7.541], [-9.669, -9.66, 7.539], [-1.924, -1.938, 7.551], [-5.797, -9.674, 7.554], [-5.806, -3.893, 8.842], [-1.909, -3.878, 8.921], [-9.664, -11.598, 8.897], [-5.776, -11.605, 8.934], [-9.692, -7.73, 8.937], [-5.81, -7.739, 8.941], [-3.898, -3.874, 10.222], [-7.681, -3.864, 10.277], [-3.865, -0.032, 10.272], [-7.701, -0.031, 10.311], [-7.756, -7.699, 10.31], [-3.882, -7.744, 10.337], [-3.826, -1.977, 11.582], [-7.568, -1.957, 11.637], [-3.862, -5.776, 11.644], [-7.801, -9.666, 11.614], [-7.751, -5.777, 11.696], [-3.881, -9.695, 11.717], [-5.656, -1.968, 12.969], [-1.856, -2.396, 12.847], [-5.772, -5.684, 13.337], [-1.973, -5.188, 13.321], [-5.907, -9.867, 13.303], [-9.658, -9.65, 13.399], [-2.926, -0.435, 14.578], [-5.78, -0.316, 14.887], [-5.716, -3.507, 14.935], [-9.541, -7.428, 14.932], [-8.225, -1.846, 15.09], [-5.713, -7.804, 15.001], [-7.786, -9.014, 16.478], [-3.876, -6.405, 16.5], [-3.959, -1.878, 16.645], [-3.889, -10.982, 16.808], [-7.767, -4.377, 16.759], [-9.025, -11.169, 17.766], [-5.175, -8.657, 17.696], [-9.005, -6.704, 17.639], [-5.091, -4.216, 17.68], [-1.274, -1.896, 17.76], [-10.31, -8.838, 19.154], [-6.431, -6.538, 19.141], [-2.588, -4.141, 19.125], [-6.454, -1.795, 19.184], [-6.424, -11.134, 19.111], [-8.961, -11.147, 20.57], [-5.123, -8.876, 20.534], [-9.102, -6.424, 20.374], [-5.274, -4.142, 20.438], [-1.354, -1.833, 20.507], [-7.854, -8.724, 21.754], [-4.059, -6.459, 21.821], [-7.871, -4.218, 21.841], [-3.932, -1.942, 21.82], [-3.94, -11.159, 21.803], [-9.287, -11.033, 23.332], [-5.525, -8.553, 23.37], [-9.137, -6.438, 23.188], [-5.333, -4.208, 23.263], [-1.315, -2.035, 23.268]]}}, {"contact_face": "(10-10)", "contact_strains_percent": [0.5, -2.4], "area_angstrom2": 119.8, "formula": "Al64Au30P72Sn39", "electron_barrier_eV": 0.77, "hole_barrier_eV": 1.49, "interface_energy_J_per_m2": 0.95, "k_mesh": [6, 2, 1], "largest_force_eV_per_angstrom": 0.059, "relaxation_settled": true, "thickest_mixed_layer_angstrom": 0.0, "contact_atoms": 69, "contact_atoms_over_3.6_angstrom_from_the_semiconductors": 53, "structure_from_the_learned_potential": {"lattice_angstrom": [[3.869, 3.869, 0.0], [-15.477, 15.477, 0.0], [1.594, -1.134, 37.408]], "species": ["Au", "Au", "Au", "Au", "Sn", "Sn", "Au", "Au", "Au", "Au", "Au", "Sn", "Sn", "Sn", "Sn", "Sn", "Au", "Sn", "Sn", "P", "P", "P", "P", "P", "P", "P", "P", "Al", "Al", "Al", "Al", "Al", "Al", "Al", "Al", "P", "P", "P", "P", "P", "P", "P", "P", "Al", "Al", "Al", "Al", "Al", "Al", "Al", "Al", "P", "P", "P", "P", "P", "P", "P", "P", "Al", "Al", "Al", "Al", "Al", "Al", "Al", "Al", "P", "P", "P", "P", "P", "P", "P", "P", "Al", "Al", "Al", "Al", "Al", "Al", "Al", "Al", "P", "P", "P", "P", "P", "P", "P", "P", "Al", "Al", "Al", "Al", "Al", "Al", "Al", "Al", "P", "P", "P", "P", "P", "P", "P", "P", "Al", "Al", "Al", "Al", "Al", "Al", "Al", "Al", "P", "P", "P", "P", "P", "P", "P", "P", "Al", "Al", "Al", "Al", "Al", "Al", "Al", "Al", "P", "P", "P", "P", "P", "P", "P", "P", "Al", "Al", "Al", "Al", "Al", "Al", "Al", "Al", "P", "P", "P", "P", "P", "P", "P", "P", "Sn", "Sn", "Sn", "Sn", "Sn", "Sn", "Sn", "Sn", "Au", "Sn", "Au", "Au", "Au", "Au", "Au", "Sn", "Au", "Au", "Au", "Au", "Sn", "Sn", "Sn", "Sn", "Sn", "Sn", "Sn", "Sn", "Sn", "Sn", "Au", "Au", "Au", "Au", "Au", "Au", "Au", "Au", "Au", "Au", "Sn", "Sn", "Sn", "Sn", "Sn", "Sn", "Sn", "Sn", "Sn", "Sn"], "cartesian_positions_angstrom": [[-11.056, 18.275, -14.583], [-4.315, 12.731, -14.54], [-12.164, 14.073, -14.397], [-7.118, 12.329, -14.491], [0.646, 6.259, -14.092], [-1.731, 8.527, -13.569], [-5.79, 7.429, -13.834], [1.948, 3.78, -13.644], [-10.014, 15.676, -13.647], [-9.469, 11.111, -13.415], [-1.865, 4.916, -13.859], [-7.838, 15.445, -12.071], [-15.182, 15.441, -11.919], [-4.138, 11.619, -11.954], [-3.954, 7.771, -11.854], [-0.143, 3.895, -11.873], [-3.565, 3.884, -11.831], [-12.09, 15.442, -11.842], [-7.216, 11.605, -11.819], [-3.887, 9.712, -10.204], [-0.02, 1.917, -10.237], [0.045, 5.881, -10.304], [-3.829, 5.756, -10.327], [-11.632, 13.461, -10.273], [-11.629, 17.404, -10.224], [-7.753, 13.573, -10.267], [-7.717, 9.655, -10.234], [-1.9, 5.84, -8.951], [-5.743, 5.804, -8.928], [-1.965, 1.925, -8.888], [1.914, 1.972, -8.87], [-5.803, 9.655, -8.839], [-9.692, 13.522, -8.912], [-9.676, 17.357, -8.884], [-9.686, 9.718, -8.899], [-13.55, 15.465, -7.556], [-5.81, 11.633, -7.539], [-1.927, 3.893, -7.562], [-1.922, 7.749, -7.544], [-5.792, 7.715, -7.516], [1.927, 3.881, -7.5], [-9.675, 11.619, -7.518], [-9.683, 15.442, -7.523], [-7.738, 7.737, -6.153], [-7.734, 11.612, -6.147], [0.013, 7.742, -6.167], [-3.847, 7.737, -6.154], [0.004, 0.001, -6.15], [-0.02, 3.872, -6.15], [-11.614, 11.605, -6.147], [-11.623, 15.475, -6.154], [-7.738, 9.673, -4.788], [-7.738, 13.542, -4.788], [-3.869, 5.804, -4.788], [-3.869, 9.673, -4.788], [0.0, 1.935, -4.788], [0.0, 5.804, -4.788], [-11.608, 13.542, -4.788], [-11.608, 17.412, -4.788], [-5.804, 5.804, -3.42], [-5.804, 9.673, -3.42], [1.935, 5.804, -3.42], [-1.935, 5.804, -3.42], [-9.673, 17.412, -3.42], [1.935, 1.935, -3.42], [-5.804, 13.542, -3.42], [-9.673, 13.542, -3.42], [-5.804, 7.738, -2.052], [-5.804, 11.608, -2.052], [-1.935, 3.869, -2.052], [-1.935, 7.738, -2.052], [-13.542, 15.477, -2.052], [1.935, 3.869, -2.052], [-9.673, 11.608, -2.052], [-9.673, 15.477, -2.052], [0.0, 7.738, -0.684], [-3.869, 7.738, -0.684], [0.0, 0.0, -0.684], [0.0, 3.869, -0.684], [-11.608, 11.608, -0.684], [-11.608, 15.477, -0.684], [-7.738, 7.738, -0.684], [-7.738, 11.608, -0.684], [-3.869, 5.804, 0.684], [-3.869, 9.673, 0.684], [0.0, 1.935, 0.684], [0.0, 5.804, 0.684], [-11.608, 13.542, 0.684], [-11.608, 17.412, 0.684], [-7.738, 9.673, 0.684], [-7.738, 13.542, 0.684], [1.935, 5.804, 2.052], [-1.935, 5.804, 2.052], [-9.673, 17.412, 2.052], [1.935, 1.935, 2.052], [-5.804, 13.542, 2.052], [-9.673, 13.542, 2.052], [-5.804, 5.804, 2.052], [-5.804, 9.673, 2.052], [-1.935, 3.869, 3.42], [-1.935, 7.738, 3.42], [-13.542, 15.477, 3.42], [1.935, 3.869, 3.42], [-9.673, 11.608, 3.42], [-9.673, 15.477, 3.42], [-5.804, 7.738, 3.42], [-5.804, 11.608, 3.42], [0.0, 0.0, 4.788], [0.0, 3.869, 4.788], [-11.608, 11.608, 4.788], [-11.608, 15.477, 4.788], [-7.738, 7.738, 4.788], [-7.738, 11.608, 4.788], [-3.869, 3.869, 4.788], [-3.869, 7.738, 4.788], [-0.026, 1.943, 6.155], [-0.019, 5.802, 6.161], [-11.59, 13.538, 6.155], [-11.616, 17.411, 6.15], [-7.712, 9.665, 6.17], [-7.724, 13.542, 6.163], [-3.881, 5.809, 6.169], [-3.864, 9.673, 6.181], [-9.668, 17.386, 7.484], [1.914, 1.974, 7.492], [-5.78, 13.525, 7.519], [-9.657, 13.533, 7.524], [-1.96, 1.949, 7.523], [-1.95, 5.81, 7.534], [-5.787, 9.651, 7.565], [-1.933, 9.682, 7.56], [-13.568, 15.481, 8.793], [-9.625, 11.587, 8.898], [-9.656, 15.474, 8.898], [-5.798, 11.608, 8.927], [-1.911, 7.734, 8.929], [-1.994, 3.873, 8.914], [1.901, 3.891, 8.909], [-5.778, 7.727, 8.99], [-11.672, 15.496, 10.153], [-11.554, 11.577, 10.234], [0.028, 0.005, 10.188], [-7.718, 11.601, 10.31], [-3.889, 11.62, 10.315], [-0.067, 3.906, 10.25], [-3.795, 7.697, 10.335], [-0.02, 7.73, 10.354], [-11.594, 13.57, 11.485], [-11.656, 17.413, 11.528], [-7.728, 13.548, 11.677], [-0.004, 1.934, 11.549], [-3.832, 9.662, 11.659], [-7.732, 9.687, 11.697], [-3.778, 5.773, 11.751], [-0.11, 5.774, 11.71], [-9.666, 16.997, 13.089], [-9.747, 14.035, 13.256], [1.897, 2.447, 13.208], [-5.762, 6.157, 13.34], [1.941, 5.45, 13.187], [-5.727, 9.234, 13.348], [-5.804, 13.622, 13.42], [-1.935, 5.633, 13.633], [-10.681, 12.017, 14.798], [-13.589, 15.38, 14.929], [-5.413, 11.46, 14.985], [-2.147, 7.865, 15.11], [-1.642, 3.334, 15.2], [-11.599, 17.659, 16.136], [-8.453, 14.2, 16.273], [-8.045, 11.548, 15.631], [-4.589, 6.262, 15.969], [-11.221, 14.654, 15.971], [1.045, 2.436, 15.953], [-4.635, 9.042, 16.08], [0.066, 7.618, 16.881], [-3.199, 11.36, 16.786], [-5.888, 13.509, 17.151], [-9.191, 16.706, 17.07], [2.674, 4.735, 16.676], [-3.278, 7.371, 18.11], [-6.559, 10.302, 18.249], [-9.707, 13.412, 18.6], [-12.682, 16.698, 18.464], [-0.477, 4.476, 17.537], [-3.913, 9.965, 19.121], [-7.012, 12.81, 19.62], [-10.211, 15.926, 19.93], [2.169, 3.798, 19.471], [-0.872, 6.783, 19.552], [-5.607, 7.786, 19.77], [-9.029, 10.969, 19.844], [-12.301, 14.121, 19.411], [0.045, 2.065, 18.953], [-2.77, 4.825, 19.348], [-1.322, 9.225, 21.059], [-4.372, 12.285, 20.698], [-7.738, 15.249, 20.996], [-10.866, 18.737, 20.804], [1.676, 6.276, 20.637], [-4.196, 8.8, 22.021], [-8.026, 12.171, 22.229], [-11.716, 15.558, 22.273], [1.365, 2.32, 21.723], [-1.752, 5.585, 22.012]]}, "structure_relaxed_in_r2scan": {"lattice_angstrom": [[3.869, 3.869, 0.0], [-15.477, 15.477, 0.0], [1.632, -1.245, 37.474]], "species": ["Au", "Au", "Au", "Au", "Sn", "Sn", "Au", "Au", "Au", "Au", "Au", "Sn", "Sn", "Sn", "Sn", "Sn", "Au", "Sn", "Sn", "P", "P", "P", "P", "P", "P", "P", "P", "Al", "Al", "Al", "Al", "Al", "Al", "Al", "Al", "P", "P", "P", "P", "P", "P", "P", "P", "Al", "Al", "Al", "Al", "Al", "Al", "Al", "Al", "P", "P", "P", "P", "P", "P", "P", "P", "Al", "Al", "Al", "Al", "Al", "Al", "Al", "Al", "P", "P", "P", "P", "P", "P", "P", "P", "Al", "Al", "Al", "Al", "Al", "Al", "Al", "Al", "P", "P", "P", "P", "P", "P", "P", "P", "Al", "Al", "Al", "Al", "Al", "Al", "Al", "Al", "P", "P", "P", "P", "P", "P", "P", "P", "Al", "Al", "Al", "Al", "Al", "Al", "Al", "Al", "P", "P", "P", "P", "P", "P", "P", "P", "Al", "Al", "Al", "Al", "Al", "Al", "Al", "Al", "P", "P", "P", "P", "P", "P", "P", "P", "Al", "Al", "Al", "Al", "Al", "Al", "Al", "Al", "P", "P", "P", "P", "P", "P", "P", "P", "Sn", "Sn", "Sn", "Sn", "Sn", "Sn", "Sn", "Sn", "Au", "Sn", "Au", "Au", "Au", "Au", "Au", "Sn", "Au", "Au", "Au", "Au", "Sn", "Sn", "Sn", "Sn", "Sn", "Sn", "Sn", "Sn", "Sn", "Sn", "Au", "Au", "Au", "Au", "Au", "Au", "Au", "Au", "Au", "Au", "Sn", "Sn", "Sn", "Sn", "Sn", "Sn", "Sn", "Sn", "Sn", "Sn"], "cartesian_positions_angstrom": [[-11.163, 18.169, -14.517], [-4.295, 12.67, -14.492], [-12.201, 14.136, -14.396], [-7.101, 12.369, -14.47], [0.669, 6.354, -14.103], [-1.71, 8.499, -13.614], [-5.761, 7.428, -13.921], [1.877, 3.813, -13.774], [-10.002, 15.659, -13.615], [-9.45, 11.111, -13.478], [-1.9, 5.034, -13.774], [-7.804, 15.424, -12.072], [-15.133, 15.437, -11.924], [-4.19, 11.607, -11.898], [-3.965, 7.768, -11.888], [-0.101, 3.904, -11.888], [-3.606, 3.903, -11.792], [-12.071, 15.428, -11.802], [-7.251, 11.618, -11.787], [-3.865, 9.694, -10.21], [-0.041, 1.912, -10.267], [0.038, 5.864, -10.293], [-3.824, 5.796, -10.309], [-11.618, 13.443, -10.266], [-11.633, 17.41, -10.232], [-7.752, 13.582, -10.242], [-7.71, 9.653, -10.217], [-1.897, 5.828, -8.943], [-5.739, 5.806, -8.924], [-1.968, 1.916, -8.893], [1.9, 1.967, -8.896], [-5.787, 9.654, -8.848], [-9.689, 13.525, -8.904], [-9.675, 17.353, -8.898], [-9.68, 9.716, -8.894], [-13.55, 15.465, -7.562], [-5.804, 11.627, -7.533], [-1.929, 3.882, -7.556], [-1.914, 7.746, -7.541], [-5.787, 7.716, -7.511], [1.925, 3.87, -7.504], [-9.673, 11.619, -7.506], [-9.689, 15.447, -7.514], [-7.736, 7.737, -6.159], [-7.73, 11.61, -6.153], [0.015, 7.741, -6.168], [-3.844, 7.737, -6.16], [0.006, -0.003, -6.162], [-0.018, 3.871, -6.157], [-11.616, 11.605, -6.153], [-11.629, 15.476, -6.161], [-7.738, 9.673, -4.788], [-7.738, 13.542, -4.788], [-3.869, 5.804, -4.788], [-3.869, 9.673, -4.788], [0.0, 1.935, -4.788], [0.0, 5.804, -4.788], [-11.608, 13.542, -4.788], [-11.608, 17.412, -4.788], [-5.804, 5.804, -3.42], [-5.804, 9.673, -3.42], [1.935, 5.804, -3.42], [-1.935, 5.804, -3.42], [-9.673, 17.412, -3.42], [1.935, 1.935, -3.42], [-5.804, 13.542, -3.42], [-9.673, 13.542, -3.42], [-5.804, 7.738, -2.052], [-5.804, 11.608, -2.052], [-1.935, 3.869, -2.052], [-1.935, 7.738, -2.052], [-13.542, 15.477, -2.052], [1.935, 3.869, -2.052], [-9.673, 11.608, -2.052], [-9.673, 15.477, -2.052], [0.0, 7.738, -0.684], [-3.869, 7.738, -0.684], [0.0, 0.0, -0.684], [0.0, 3.869, -0.684], [-11.608, 11.608, -0.684], [-11.608, 15.477, -0.684], [-7.738, 7.738, -0.684], [-7.738, 11.608, -0.684], [-3.869, 5.804, 0.684], [-3.869, 9.673, 0.684], [0.0, 1.935, 0.684], [0.0, 5.804, 0.684], [-11.608, 13.542, 0.684], [-11.608, 17.412, 0.684], [-7.738, 9.673, 0.684], [-7.738, 13.542, 0.684], [1.935, 5.804, 2.052], [-1.935, 5.804, 2.052], [-9.673, 17.412, 2.052], [1.935, 1.935, 2.052], [-5.804, 13.542, 2.052], [-9.673, 13.542, 2.052], [-5.804, 5.804, 2.052], [-5.804, 9.673, 2.052], [-1.935, 3.869, 3.42], [-1.935, 7.738, 3.42], [-13.542, 15.477, 3.42], [1.935, 3.869, 3.42], [-9.673, 11.608, 3.42], [-9.673, 15.477, 3.42], [-5.804, 7.738, 3.42], [-5.804, 11.608, 3.42], [0.0, 0.0, 4.788], [0.0, 3.869, 4.788], [-11.608, 11.608, 4.788], [-11.608, 15.477, 4.788], [-7.738, 7.738, 4.788], [-7.738, 11.608, 4.788], [-3.869, 3.869, 4.788], [-3.869, 7.738, 4.788], [-0.028, 1.943, 6.144], [-0.026, 5.804, 6.152], [-11.591, 13.538, 6.148], [-11.614, 17.413, 6.144], [-7.72, 9.665, 6.17], [-7.73, 13.54, 6.16], [-3.893, 5.811, 6.162], [-3.875, 9.673, 6.177], [-9.667, 17.391, 7.484], [1.912, 1.981, 7.483], [-5.789, 13.52, 7.524], [-9.663, 13.537, 7.527], [-1.964, 1.955, 7.512], [-1.961, 5.82, 7.526], [-5.797, 9.645, 7.573], [-1.946, 9.686, 7.561], [-13.563, 15.491, 8.777], [-9.644, 11.588, 8.882], [-9.663, 15.481, 8.887], [-5.811, 11.603, 8.923], [-1.93, 7.74, 8.916], [-2.004, 3.882, 8.882], [1.898, 3.899, 8.88], [-5.797, 7.722, 8.987], [-11.674, 15.514, 10.153], [-11.568, 11.591, 10.236], [0.024, 0.028, 10.164], [-7.744, 11.596, 10.299], [-3.908, 11.606, 10.33], [-0.076, 3.93, 10.221], [-3.813, 7.688, 10.338], [-0.027, 7.738, 10.331], [-11.619, 13.589, 11.483], [-11.66, 17.447, 11.503], [-7.762, 13.547, 11.651], [-0.024, 1.961, 11.495], [-3.869, 9.644, 11.669], [-7.757, 9.687, 11.687], [-3.777, 5.759, 11.737], [-0.123, 5.793, 11.674], [-9.698, 17.022, 13.087], [-9.777, 14.032, 13.226], [1.874, 2.443, 13.148], [-5.77, 6.149, 13.303], [1.928, 5.45, 13.133], [-5.786, 9.202, 13.344], [-5.852, 13.574, 13.39], [-1.927, 5.631, 13.621], [-10.642, 11.898, 14.723], [-13.413, 15.428, 14.941], [-5.452, 11.452, 15.003], [-2.206, 7.886, 15.111], [-1.581, 3.298, 15.179], [-11.408, 17.654, 16.22], [-8.277, 14.276, 16.539], [-8.088, 11.655, 15.776], [-4.564, 6.243, 15.939], [-11.007, 14.548, 15.815], [1.159, 2.49, 15.953], [-4.701, 9.039, 16.096], [0.064, 7.563, 16.797], [-3.194, 11.299, 16.9], [-5.693, 13.45, 17.301], [-9.009, 16.796, 17.2], [2.812, 4.719, 16.634], [-3.255, 7.38, 18.069], [-6.495, 10.355, 18.305], [-9.712, 13.395, 18.706], [-12.658, 16.76, 18.503], [-0.476, 4.498, 17.523], [-3.867, 9.912, 19.313], [-6.977, 12.788, 19.743], [-10.179, 16.076, 19.954], [2.098, 3.856, 19.385], [-0.884, 6.712, 19.511], [-5.602, 7.769, 19.703], [-9.032, 10.963, 19.971], [-12.243, 14.244, 19.573], [-0.002, 2.069, 19.009], [-2.822, 4.784, 19.257], [-1.335, 9.127, 21.034], [-4.262, 12.328, 20.874], [-7.792, 15.19, 21.12], [-10.964, 18.764, 20.882], [1.631, 6.326, 20.737], [-4.194, 8.738, 22.076], [-7.982, 12.097, 22.334], [-11.801, 15.395, 22.285], [1.253, 2.334, 21.681], [-1.788, 5.545, 21.94]]}}, {"contact_face": "(10-10)", "contact_strains_percent": [-2.4, -5.8], "area_angstrom2": 89.8, "formula": "Al54Au32P54Sn31", "electron_barrier_eV": 0.81, "hole_barrier_eV": 1.44, "interface_energy_J_per_m2": 0.88, "rough_electron_barriers_at_the_semiconductors_upper_and_lower_faces_from_the_field_in_its_middle_eV": [0.62, 1.01], "k_mesh": [6, 2, 1], "largest_force_eV_per_angstrom": 0.069, "relaxation_settled": true, "thickest_mixed_layer_angstrom": 0.0, "contact_atoms": 63, "contact_atoms_over_3.6_angstrom_from_the_semiconductors": 47, "structure_from_the_learned_potential": {"lattice_angstrom": [[3.869, 3.869, 0.0], [-11.608, 11.608, 0.0], [1.424, -5.153, 41.072]], "species": ["Sn", "Sn", "Sn", "Sn", "Sn", "Sn", "Sn", "Sn", "Au", "Au", "Au", "Au", "Au", "Au", "Au", "Au", "Al", "Al", "Al", "Al", "Al", "Al", "P", "P", "P", "P", "P", "P", "Al", "Al", "Al", "Al", "Al", "Al", "P", "P", "P", "P", "P", "P", "Al", "Al", "Al", "Al", "Al", "Al", "P", "P", "P", "P", "P", "P", "Al", "Al", "Al", "Al", "Al", "Al", "P", "P", "P", "P", "P", "P", "Al", "Al", "Al", "Al", "Al", "Al", "P", "P", "P", "P", "P", "P", "Al", "Al", "Al", "Al", "Al", "Al", "P", "P", "P", "P", "P", "P", "Al", "Al", "Al", "Al", "Al", "Al", "P", "P", "P", "P", "P", "P", "Al", "Al", "Al", "Al", "Al", "Al", "P", "P", "P", "P", "P", "P", "Al", "Al", "Al", "Al", "Al", "Al", "P", "P", "P", "P", "P", "P", "Sn", "Sn", "Sn", "Sn", "Sn", "Sn", "Sn", "Au", "Au", "Au", "Au", "Au", "Au", "Au", "Au", "Sn", "Sn", "Sn", "Sn", "Sn", "Sn", "Sn", "Sn", "Au", "Au", "Au", "Au", "Au", "Au", "Au", "Au", "Sn", "Sn", "Sn", "Sn", "Sn", "Sn", "Sn", "Sn", "Au", "Au", "Au", "Au", "Au", "Au", "Au", "Au"], "cartesian_positions_angstrom": [[-3.248, 7.297, -16.151], [-0.559, 4.348, -16.099], [-6.455, 10.028, -15.786], [-8.972, 13.273, -15.712], [0.015, 7.766, -15.3], [-5.644, 13.566, -14.699], [3.206, 5.149, -14.651], [-3.176, 10.341, -14.7], [0.418, 5.493, -13.783], [-4.299, 6.187, -13.84], [-9.784, 12.023, -13.366], [-5.671, 11.206, -13.39], [-2.047, 7.78, -13.342], [-5.854, 8.46, -13.052], [-1.798, 3.849, -13.331], [1.954, 3.17, -13.057], [-7.721, 11.603, -11.871], [-3.96, 11.646, -11.626], [0.003, 7.739, -11.764], [-3.843, 7.714, -11.62], [-11.529, 11.561, -11.636], [-0.02, 3.9, -11.592], [-7.699, 13.472, -10.316], [-7.774, 9.738, -10.314], [-3.846, 9.682, -10.271], [0.005, 5.85, -10.249], [-3.869, 5.766, -10.262], [-0.028, 1.916, -10.268], [-5.822, 9.684, -8.931], [-9.672, 9.675, -8.895], [-9.652, 13.529, -8.934], [-1.936, 5.807, -8.885], [-1.924, 9.668, -8.879], [1.928, 5.81, -8.868], [-5.802, 11.604, -7.537], [-9.676, 11.614, -7.535], [1.937, 3.851, -7.544], [-5.808, 7.753, -7.544], [-1.928, 3.877, -7.513], [-1.94, 7.737, -7.514], [-3.871, 11.608, -6.16], [-7.738, 11.608, -6.161], [-3.868, 3.87, -6.149], [-3.879, 7.742, -6.155], [0.0, 0.001, -6.16], [0.012, 3.866, -6.154], [-7.738, 9.673, -4.788], [-7.738, 13.542, -4.788], [-3.869, 5.804, -4.788], [-3.869, 9.673, -4.788], [0.0, 1.935, -4.788], [0.0, 5.804, -4.788], [-1.935, 9.673, -3.42], [-5.804, 9.673, -3.42], [1.935, 5.804, -3.42], [-1.935, 5.804, -3.42], [-5.804, 13.542, -3.42], [-9.673, 13.542, -3.42], [-5.804, 7.738, -2.052], [-5.804, 11.608, -2.052], [-1.935, 3.869, -2.052], [-1.935, 7.738, -2.052], [-9.673, 11.608, -2.052], [1.935, 3.869, -2.052], [-3.869, 3.869, -0.684], [-3.869, 7.738, -0.684], [0.0, 0.0, -0.684], [0.0, 3.869, -0.684], [-7.738, 7.738, -0.684], [-7.738, 11.608, -0.684], [-3.869, 5.804, 0.684], [-3.869, 9.673, 0.684], [0.0, 1.935, 0.684], [0.0, 5.804, 0.684], [-7.738, 9.673, 0.684], [-7.738, 13.542, 0.684], [1.935, 5.804, 2.052], [-1.935, 5.804, 2.052], [-5.804, 13.542, 2.052], [1.935, 1.935, 2.052], [-5.804, 5.804, 2.052], [-5.804, 9.673, 2.052], [-1.935, 3.869, 3.42], [-1.935, 7.738, 3.42], [-9.673, 11.608, 3.42], [1.935, 3.869, 3.42], [-5.804, 7.738, 3.42], [-5.804, 11.608, 3.42], [0.0, 0.0, 4.788], [0.0, 3.869, 4.788], [-7.738, 7.738, 4.788], [-7.738, 11.608, 4.788], [-3.869, 3.869, 4.788], [-3.869, 7.738, 4.788], [0.004, 1.931, 6.161], [-0.012, 5.81, 6.164], [-7.735, 9.674, 6.158], [-7.737, 13.541, 6.168], [-3.873, 5.806, 6.172], [-3.866, 9.669, 6.161], [-5.801, 9.67, 7.519], [-9.663, 9.67, 7.523], [1.931, 5.804, 7.504], [-1.94, 9.672, 7.536], [-9.671, 13.516, 7.53], [-1.942, 5.833, 7.537], [-5.77, 11.602, 8.895], [-5.841, 7.742, 8.904], [-1.937, 3.873, 8.882], [1.915, 3.868, 8.879], [-9.636, 11.584, 8.929], [-1.952, 7.758, 8.954], [-3.938, 7.781, 10.278], [-7.664, 11.551, 10.278], [-3.876, 11.614, 10.314], [3.853, 3.829, 10.213], [-3.839, 3.896, 10.263], [-0.014, 3.873, 10.241], [-7.705, 13.51, 11.596], [-3.882, 5.844, 11.636], [-3.985, 9.691, 11.685], [-7.651, 9.652, 11.706], [0.041, 1.903, 11.552], [-0.024, 5.812, 11.617], [-2.015, 9.399, 13.268], [-9.635, 10.028, 13.273], [-1.936, 6.437, 13.258], [-9.631, 13.051, 13.22], [1.987, 5.722, 13.199], [-5.798, 9.672, 13.615], [-2.282, 4.112, 14.909], [-6.186, 11.883, 15.132], [2.057, 3.639, 14.787], [-5.466, 7.421, 15.213], [-3.536, 9.312, 15.772], [-8.417, 10.199, 15.884], [-8.833, 12.944, 16.014], [-0.435, 6.65, 16.123], [-0.206, 3.874, 16.578], [2.292, 5.39, 17.036], [-1.097, 9.048, 17.146], [-3.931, 11.744, 17.128], [-7.011, 14.865, 17.064], [-1.552, 5.684, 18.433], [-4.488, 8.334, 18.11], [-7.07, 11.327, 18.031], [1.489, 2.421, 18.343], [-3.993, 6.002, 19.698], [-6.784, 8.919, 19.631], [-9.52, 11.663, 19.742], [-1.065, 3.17, 19.692], [-2.175, 8.08, 19.798], [-4.773, 10.771, 19.705], [-7.564, 13.597, 19.616], [0.962, 5.031, 19.605], [0.32, 7.403, 21.1], [-2.442, 10.44, 21.285], [-5.196, 13.211, 21.221], [3.418, 4.49, 20.874], [-3.009, 6.96, 22.29], [-5.777, 9.861, 22.243], [-8.543, 12.675, 22.197], [-0.085, 4.166, 22.179], [-5.308, 7.446, 23.853], [-8.122, 10.418, 23.887], [0.506, 1.617, 23.315], [-2.576, 4.508, 23.573], [-3.437, 9.444, 23.766], [-6.107, 12.259, 23.7], [2.432, 3.583, 23.342], [-0.62, 6.415, 23.889]]}, "structure_relaxed_in_r2scan": {"lattice_angstrom": [[3.869, 3.869, 0.0], [-11.608, 11.608, 0.0], [1.421, -5.17, 41.144]], "species": ["Sn", "Sn", "Sn", "Sn", "Sn", "Sn", "Sn", "Sn", "Au", "Au", "Au", "Au", "Au", "Au", "Au", "Au", "Al", "Al", "Al", "Al", "Al", "Al", "P", "P", "P", "P", "P", "P", "Al", "Al", "Al", "Al", "Al", "Al", "P", "P", "P", "P", "P", "P", "Al", "Al", "Al", "Al", "Al", "Al", "P", "P", "P", "P", "P", "P", "Al", "Al", "Al", "Al", "Al", "Al", "P", "P", "P", "P", "P", "P", "Al", "Al", "Al", "Al", "Al", "Al", "P", "P", "P", "P", "P", "P", "Al", "Al", "Al", "Al", "Al", "Al", "P", "P", "P", "P", "P", "P", "Al", "Al", "Al", "Al", "Al", "Al", "P", "P", "P", "P", "P", "P", "Al", "Al", "Al", "Al", "Al", "Al", "P", "P", "P", "P", "P", "P", "Al", "Al", "Al", "Al", "Al", "Al", "P", "P", "P", "P", "P", "P", "Sn", "Sn", "Sn", "Sn", "Sn", "Sn", "Sn", "Au", "Au", "Au", "Au", "Au", "Au", "Au", "Au", "Sn", "Sn", "Sn", "Sn", "Sn", "Sn", "Sn", "Sn", "Au", "Au", "Au", "Au", "Au", "Au", "Au", "Au", "Sn", "Sn", "Sn", "Sn", "Sn", "Sn", "Sn", "Sn", "Au", "Au", "Au", "Au", "Au", "Au", "Au", "Au"], "cartesian_positions_angstrom": [[-3.234, 7.303, -16.159], [-0.55, 4.353, -16.129], [-6.451, 9.992, -15.789], [-9.002, 13.257, -15.735], [-0.014, 7.754, -15.339], [-5.764, 13.556, -14.779], [3.204, 5.137, -14.697], [-3.216, 10.413, -14.742], [0.295, 5.512, -13.733], [-4.187, 6.166, -13.797], [-9.743, 12.014, -13.332], [-5.725, 11.208, -13.359], [-2.031, 7.877, -13.336], [-5.836, 8.417, -13.071], [-1.831, 3.765, -13.332], [1.978, 3.208, -13.08], [-7.731, 11.596, -11.806], [-3.952, 11.642, -11.635], [-0.014, 7.745, -11.73], [-3.827, 7.722, -11.605], [-11.521, 11.555, -11.627], [-0.017, 3.894, -11.597], [-7.693, 13.478, -10.29], [-7.774, 9.72, -10.291], [-3.841, 9.692, -10.267], [-0.001, 5.84, -10.242], [-3.855, 5.775, -10.248], [-0.023, 1.913, -10.273], [-5.814, 9.683, -8.938], [-9.669, 9.671, -8.882], [-9.656, 13.527, -8.941], [-1.932, 5.804, -8.876], [-1.92, 9.674, -8.882], [1.93, 5.806, -8.879], [-5.801, 11.597, -7.528], [-9.673, 11.616, -7.53], [1.938, 3.849, -7.544], [-5.802, 7.756, -7.54], [-1.926, 3.869, -7.511], [-1.935, 7.74, -7.512], [-3.866, 11.607, -6.166], [-7.737, 11.608, -6.164], [-3.867, 3.869, -6.156], [-3.875, 7.742, -6.16], [-0.0, 0.0, -6.166], [0.012, 3.866, -6.16], [-7.738, 9.673, -4.788], [-7.738, 13.542, -4.788], [-3.869, 5.804, -4.788], [-3.869, 9.673, -4.788], [0.0, 1.935, -4.788], [0.0, 5.804, -4.788], [-1.935, 9.673, -3.42], [-5.804, 9.673, -3.42], [1.935, 5.804, -3.42], [-1.935, 5.804, -3.42], [-5.804, 13.542, -3.42], [-9.673, 13.542, -3.42], [-5.804, 7.738, -2.052], [-5.804, 11.608, -2.052], [-1.935, 3.869, -2.052], [-1.935, 7.738, -2.052], [-9.673, 11.608, -2.052], [1.935, 3.869, -2.052], [-3.869, 3.869, -0.684], [-3.869, 7.738, -0.684], [0.0, 0.0, -0.684], [0.0, 3.869, -0.684], [-7.738, 7.738, -0.684], [-7.738, 11.608, -0.684], [-3.869, 5.804, 0.684], [-3.869, 9.673, 0.684], [0.0, 1.935, 0.684], [0.0, 5.804, 0.684], [-7.738, 9.673, 0.684], [-7.738, 13.542, 0.684], [1.935, 5.804, 2.052], [-1.935, 5.804, 2.052], [-5.804, 13.542, 2.052], [1.935, 1.935, 2.052], [-5.804, 5.804, 2.052], [-5.804, 9.673, 2.052], [-1.935, 3.869, 3.42], [-1.935, 7.738, 3.42], [-9.673, 11.608, 3.42], [1.935, 3.869, 3.42], [-5.804, 7.738, 3.42], [-5.804, 11.608, 3.42], [0.0, 0.0, 4.788], [0.0, 3.869, 4.788], [-7.738, 7.738, 4.788], [-7.738, 11.608, 4.788], [-3.869, 3.869, 4.788], [-3.869, 7.738, 4.788], [0.004, 1.931, 6.16], [-0.014, 5.81, 6.162], [-7.739, 9.675, 6.153], [-7.74, 13.541, 6.165], [-3.876, 5.806, 6.168], [-3.869, 9.669, 6.157], [-5.806, 9.671, 7.519], [-9.668, 9.672, 7.526], [1.93, 5.807, 7.512], [-1.944, 9.672, 7.538], [-9.674, 13.516, 7.538], [-1.946, 5.837, 7.541], [-5.777, 11.603, 8.885], [-5.844, 7.743, 8.893], [-1.939, 3.881, 8.88], [1.912, 3.869, 8.874], [-9.646, 11.582, 8.928], [-1.959, 7.761, 8.95], [-3.948, 7.788, 10.282], [-7.67, 11.554, 10.283], [-3.882, 11.613, 10.306], [3.84, 3.826, 10.229], [-3.843, 3.898, 10.27], [-0.015, 3.882, 10.249], [-7.728, 13.504, 11.606], [-3.902, 5.85, 11.634], [-3.997, 9.702, 11.685], [-7.644, 9.646, 11.691], [0.031, 1.913, 11.536], [-0.027, 5.819, 11.615], [-2.027, 9.415, 13.267], [-9.637, 10.032, 13.239], [-1.951, 6.446, 13.243], [-9.671, 13.041, 13.231], [1.986, 5.727, 13.19], [-5.814, 9.684, 13.619], [-2.3, 4.119, 14.876], [-6.159, 11.916, 15.123], [2.116, 3.653, 14.783], [-5.453, 7.428, 15.229], [-3.537, 9.309, 15.742], [-8.382, 10.225, 15.833], [-8.799, 12.966, 16.022], [-0.426, 6.651, 16.168], [-0.197, 3.862, 16.512], [2.304, 5.377, 17.037], [-1.084, 9.078, 17.119], [-3.92, 11.754, 17.11], [-7.006, 14.891, 17.004], [-1.556, 5.607, 18.439], [-4.476, 8.34, 18.113], [-7.055, 11.325, 18.005], [1.423, 2.427, 18.394], [-3.996, 6.001, 19.713], [-6.754, 8.873, 19.66], [-9.482, 11.639, 19.698], [-1.045, 3.153, 19.756], [-2.101, 7.991, 19.832], [-4.817, 10.807, 19.697], [-7.58, 13.632, 19.574], [0.969, 5.031, 19.636], [0.353, 7.391, 21.152], [-2.456, 10.391, 21.261], [-5.179, 13.236, 21.224], [3.45, 4.489, 20.89], [-3.062, 6.917, 22.319], [-5.751, 9.879, 22.242], [-8.512, 12.705, 22.171], [-0.09, 4.132, 22.231], [-5.386, 7.482, 23.804], [-8.078, 10.424, 23.94], [0.576, 1.552, 23.332], [-2.595, 4.481, 23.638], [-3.388, 9.368, 23.779], [-6.101, 12.291, 23.684], [2.406, 3.622, 23.389], [-0.638, 6.381, 23.893]]}}], "notes_on_the_results": {"notes": ["in cell 3 the two interfaces together are rich in the semiconductor's anions, as the search could choose among a face's endings and add atoms; a real contact with fewer to draw on could have another barrier", "the search could add or remove atoms at the chemical potentials given, as if from a reservoir, and the interface energy includes what that gained; had the two crystals been their only source, with pure elements left over, the same cells would give 1.00 J/m², or less if those elements reacted in turn"]}, "run_times": ["structure search with the learned potential PET-MAD, 4 runs (164 to 216 atoms): 450 to 1,025 s each on 16 vCPUs (AMD EPYC, Intel Xeon).", "r²SCAN relaxation in our DFT code, 4 runs (164 to 216 atoms): 151 to 424 s each on 16 vCPUs (AMD EPYC, Intel Xeon).", "r²SCAN single point in our DFT code (216 atoms): 429 s on 60 vCPUs (AMD EPYC).", "r²SCAN single point in our DFT code, 2 runs (164 to 171 atoms): 215 to 237 s each on 16 vCPUs (Intel Xeon).", "r²SCAN single point in our DFT code (205 atoms): 163 s on 60 vCPUs (Intel Xeon)."]}